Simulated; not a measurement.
{"formula": "SiO2", "space_group": "P3_221", "property": "point defect", "of": {"defect": "B on O's site"}, "method": {"name": "HSE06 supercell at one k-point, with the atoms relaxed from where r²SCAN left them after a search in PBEsol, and corrected for its size", "program": "VASP 6.6.1, with our DFT code for the band gap and the permittivities, and pydefect 0.10.1 for the correction", "known_error": "This sort of defect wasn't checked systematically, but donors' levels deeper than 0.1 eV were 0.3 eV from measured ones on average, and anion vacancies' 0.5 eV; those tests had no relaxation in the hybrid. This method failed a later check on impurities of many sorts, though it would have passed without the cases in Ge. It missed 11 of 52 measured levels, and we allowed at most a fifth. With each missed one put at a band edge, it was off by 17% of the gap on average, and a guess of mid-gap by 24%. That leaves out 54 more, which it hadn't settled or hadn't been run for. Of the 33 in hosts other than Ge it missed 2, and was off by 9%, against that guess's 24%."}, "notes": ["Charges from +3 to −3 were calculated, in a supercell of 72 atoms whose images lie 9.8 Å apart. There, at one mean-value k-point, away from Γ, VASP relaxed 40 defect structures with PBEsol, and then, with r²SCAN, the best at each charge that the defect held. A relaxation stops, often at its first step in the second functional, once it is predicted to gain under 4 meV more in the first or 8 meV in the second, and that gain is counted. One that runs out of steps may have up to 50 meV left. The size correction (after Kumagai and Oba) uses a static permittivity of 4.4 to 4.6 by axis.", "The remaining notes are on the crystal's structure and ground state.", "The gap in r²SCAN is typically 20 to 30% too narrow, by our tests."], "caution": "Some of these results are doubtful; see the notes after them.", "values": {"stable_charges": null, "transition_levels": null}, "structure": {"cell": {"a": 4.923, "c": 5.418}, "sites": [["Si", "3a", 0.4693, 0, "2/3"], ["O", "6c", 0.1448, 0.7315, 0.5483]], "relaxed_in": "r²SCAN", "starting_structure": "a measured one from the Crystallography Open Database"}, "ground_state": {"method": "r²SCAN", "program": "our DFT code", "energy_above_hull_meV_per_atom": 0, "magnetic_order": "none"}, "notes_on_the_results": {"notes": ["The defect's levels aren't settled, since at a charge of +3 and +1 the whole cell rearranged. Started from the same rearrangement, the perfect supercell gains nothing that matters in PBEsol, so the rearrangement is the defect's own, and reaches too far for this cell. The study goes on without counting those runs of the defect, so none of the numbers below is settled.", "VASP then relaxed the perfect cell and nine of the defect's structures in HSE06, on the same lattice. The perfect cell's atoms moved by up to 0.02 Å, which gained 0.05 eV, and the defect's structures were given the same moves beforehand. The valence-band top is the perfect cell's highest level, moved by r²SCAN's step from its k-point to the true top. The gap of 7.81 eV is HSE06's by our DFT code on r²SCAN's structure, plus the 0.03 eV by which relaxing widened it at the cell's k-point.", "As the Fermi level rises through the gap, the defect's charge goes from +3 to +1, then 0, then −1, then −2, then −3. (+3/+1) lies 2.41 eV above the valence-band top and 5.40 eV below the conduction-band bottom. It takes more than one electron at once (negative U), and there the charge +2 lies 0.11 eV higher. (+1/0) lies 3.97 eV above the valence-band top and 3.84 eV below the conduction-band bottom. (0/−1) lies 5.64 eV above the valence-band top and 2.17 eV below the conduction-band bottom. (−1/−2) lies 5.65 eV above the valence-band top and 2.16 eV below the conduction-band bottom. (−2/−3) lies 7.71 eV above the valence-band top and 0.10 eV below the conduction-band bottom.", "Counting from the valence-band top, the study from r²SCAN's energies, in HSE06's gap of 7.78 eV on r²SCAN's structure, has (+3/+1) at 2.35 eV; (+1/0) at 3.79 eV; (0/−2) at 5.65 eV.", "At a charge of −3, it has 3 Si at 1.82 to 1.85 Å, where O had 2 Si at 1.61 Å, and lies 0.5 Å off the site, and one Si atom has moved 1.3 Å towards the defect's site. At a charge of −2, with one unpaired electron and 74% of the atoms' spin on one B, it has 3 Si at 1.88 to 1.92 Å, where O had 2 Si at 1.61 Å, and lies 0.5 Å off the site, and one Si atom has moved 1.2 Å towards the defect's site. At a charge of −1, it has 1 O at 1.33 Å, where O had 2 Si at 1.61 Å (of which 2 Si are now 1.96 to 2.00 Å away), and lies 1.1 Å off the site, and one O atom has moved 1.8 Å off its site. At a charge of 0, with one unpaired electron and 82% of the atoms' spin on one B, it has 2 Si at 1.93 Å, where O had 2 Si at 1.61 Å, and lies 0.3 Å off the site. At a charge of +1, it has 1 O at 1.35 Å, where O had 2 Si at 1.61 Å (of which 2 Si are now 1.99 Å away), and lies 0.7 Å off the site, and one Si atom has moved 1.4 Å off its site.", "The defect's own relaxation in HSE06 gained 0.04 eV at +3, 0.02 eV at +2, 0.02 eV at +1, 0.02 eV at 0, 0.06 eV at −1, 0.02 eV at −2 and 0.02 eV at −3.", "At a charge of 0 the defect can capture a hole from the valence-band top, which frees 3.97 eV. Its luminescence isn't settled, since its levels aren't, so these numbers are only for information. The atoms then move, by 11.7 amu^½ Å in mass-weighted distance, and give 2.01 eV to phonons, so the emission peaks at 1.96 eV. Of that relaxation, 0.45 eV is the correction for the cell's size, mostly for the ions' polarisation beyond it. The motion and its forces are only those within the cell. By the forces that set off that motion, the phonons' mean energy is 57 meV, and so the Huang–Rhys factor is 35. That makes the band 0.80 eV wide at half its height in the cold, and 0.89 eV at 300 K. The two states' parabolas cross 0.48 eV up, which is the classical barrier to capture without light. Any error in HSE06's gap passes into these energies.", "At a charge of +3, +1 and −1 at least one starting structure didn't settle, or rearranged the whole cell, and is left out. That near the conduction-band bottom, and at so high a charge, (−2/−3) may not lie in the gap at all, given the error of the correction for the cell's size.", "These further numbers aren't settled. States at a charge of +3 and +1 aren't counted, since the whole cell rearranged before the hybrid's own relaxation. If they are counted, then by HSE06's own states, at +3, +2, +1, 0, −1, −2 and −3, (+3/+1) lies 2.48 eV above the valence-band top, and (+1/0) lies 3.29 eV below the conduction-band bottom.", "No charge more positive than +3 was calculated, though it may reach one, so a level may be missing. Only the nearest neighbours are listed, so longer bonds may be left out.", "No functional gave this defect settled charges or levels, so there are none to compare. The defect wasn't calculated in DD-RSH-CAM."]}, "run_times": {"this_property": ["Our DFT code, r²SCAN single point (9 atoms, 5×5×5 k-mesh): 3 s on 4 vCPUs (AMD EPYC).", "Our DFT code, HSE06 single point with band energies (9 atoms, 4×4×4 k-mesh, bands at 3 k-points): 11 s on 16 vCPUs (AMD EPYC).", "Our DFT code, r²SCAN single point with band energies (9 atoms, 180 k-points, bands at 4 k-points): 4 s on 4 vCPUs (AMD EPYC).", "Our DFT code, r²SCAN DFPT Γ-point phonons, permittivity and Born charges with their ground state (9 atoms, 5×5×5 k-mesh, further k-points of its own for the field's response): 11 s on 16 vCPUs (AMD EPYC).", "pydefect, finite-size charge corrections, 54 runs: 2 to 4 s each on 4 vCPUs, summing to 2.5 min.", "Its runs, timed or not, include those on the perfect crystal, and the semilocal search for the defect's structures."]}}